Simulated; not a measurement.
{"formula": "Sr2Ir4Sn3Bi", "space_group": "P-4m2", "property": "Mössbauer parameters", "of": {"nucleus": "119Sn"}, "method": {"name": "r²SCAN", "program": "dft", "known_error": "In our tests its isomer shifts missed 27 measured ones by 0.12 mm/s on average, and its splittings were typically a quarter off, and too large for tin(II)."}, "notes": ["The parameters are for atoms at rest. Velocities are for the γ ray of 23.87 keV. The splitting has the sign of eQVzz, for the excited level's tabulated quadrupole moment Q of −132 mb (Stone, IAEA, INDC(NDS)-0833, 2021). A site's number counts its element's sites in the structure's order.", "The isomer shift is against CaSnO₃ or SnO₂, from the density at the nucleus by a straight line that is fitted to the measured shifts of 27 sites. How well it ranks similar crystals hasn't been tested.", "Spin–orbit coupling is left out, which can move the gradients at and beside Ir, Sn and Bi. In our tests it moved some heavy elements' by next to nothing, and Bi's in Bi₂Se₃ by over half."], "values": {"sites": {"Sn1": {"isomer_shift_mm_per_s": 1.7, "quadrupole_splitting_mm_per_s": 0.73, "Vzz_1e21_V_per_m2": -8.84, "asymmetry": 0, "Vzz_axis": "along c"}, "Sn2": {"isomer_shift_mm_per_s": 1.54, "quadrupole_splitting_mm_per_s": 0.71, "Vzz_1e21_V_per_m2": -8.56, "asymmetry": 0.02, "Vzz_axis": "along c (towards a neighbouring Ir)"}}, "mean_isomer_shift_mm_per_s": 1.6}, "structure": {"cell": {"a": 4.581, "c": 10.829}, "sites": [["Sr", "2g", 0, 0.5, 0.2408], ["Ir", "1a", 0, 0, 0], ["Ir", "1b", 0.5, 0.5, 0], ["Ir", "2g", 0, 0.5, 0.6315], ["Sn", "1c", 0.5, 0.5, 0.5], ["Sn", "2g", 0, 0.5, 0.8741], ["Bi", "1d", 0, 0, 0.5]], "relaxed_in": "r²SCAN", "starting_structure": "a calculated one from the Alexandria database"}, "ground_state": {"method": "r²SCAN", "program": "dft", "energy_above_hull_meV_per_atom": 95, "magnetic_order": "none"}, "notes_on_the_results": {"notes": ["By Löwdin's projections, Sn1's valence shell holds 1.38 s and 2.63 p electrons, of which the p orbital along the axis of Vzz holds 0.99 electrons, and the two across it 0.82 each on average; Sn2's valence shell holds 1.32 s and 2.79 p electrons, of which the p orbital along the axis of Vzz holds 0.97 electrons, and the two across it 0.91 each on average. These counts move charge from anions to cations, so they compare only between sites with like neighbours, and to about 0.03 electron. In our tests an imbalance of under 0.2 electron followed the gradient poorly. In a few test crystals an s electron was worth about +3.6 mm/s of shift, and a p electron −0.4."]}, "run_times": {"this_property": ["r²SCAN single point with electric field gradients (10 atoms, 1,690 k-points): 23 s on 16 vCPUs (AMD EPYC).", "r²SCAN single point with electric field gradients (10 atoms, 784 k-points): 2.0 min on 4 vCPUs (Intel Xeon).", "r²SCAN single point (10 atoms, 384 k-points): 48 s on 4 vCPUs (Intel Xeon).", "Together these used 17 vCPU-minutes."]}}